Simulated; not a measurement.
{"material": "amorphous SiO₂/largely crystalline HfO₂ with an oxide layer of 50% In and 50% U", "family": "dipole layers between amorphous silica and largely crystalline hafnia", "design": {"dopant": "U", "codopant": "In", "share": 50}, "added_cations_1e14_per_cm2": {"In": 3.63, "U": 3.63}, "method": "Learned potentials made this structure. NEP89 quenched the two films, and PET-MAD relaxed them, and then, with every mass set to 25 u, melted the middle of the stack at 5000 K, held it at 3200 K for 4.5 ps, cooled it to 1400 K in 9 ps and then to 100 K, and relaxed it. r²SCAN at 500 eV (PAW, Γ point, dipole correction) then relaxed it for up to 12 steps, towards 0.12 eV/Å. Atoms tagged 0 stayed where the potentials put them, and those tagged 2 moved as one body. The undoped stacks' and crystalline oxides' values were calculated beforehand in the DFT code, with the same PAW files. A threshold shift is the vacuum step of a blank, which is the same stack with a layer of HfO₂, less this stack's.", "check_against_measurements": "This method missed its check: for six elements, differences between mean shifts were 0.32 V off, where 0.25 was allowed and predicting no change gives 0.44. That supports a large change's direction, and not its size. The other quantities are unchecked. No measured shift was compared for In. No measured shift was compared for U.", "limits": "There is no silicon channel, gate metal or fixed charge, and the layer was put at the interface by hand. The potentials have no explicit long-range electrostatics. PET-MAD's energies favour large dipoles more than r²SCAN's do, so it probably exaggerates differences between layers. The slab's free faces can set its gap. The melt's height is fixed by an assumed volume for each oxide, which the added thickness mostly repeats.", "note": "This is one small glass. Its step scatters from glass to glass by 0.6 to 1.2 V, depending on the layer, so only the mean of many is a prediction. A state's shares are as the DFT code divides it among the atoms, and another division would give other shares.", "zero_of_the_shifts": "The blank only adds HfO₂ to HfO₂, which should shift nothing, yet its vacuum step lies 0.26 ± 0.05 V from that of the stack with no layer, for an unknown cause. So the zero of these shifts is unsure by about that much, and those from the blank were mostly more negative than the measured ones. This layer's mean shift is negative from the blank and positive from the stack with no layer, so the calculation doesn't show which way it moves a threshold.", "threshold_shift_of_all_cells_V": {"mean": -0.14, "standard_error": 0.062, "cells": 125, "mean_from_the_stack_with_no_layer": 0.115}, "r2SCAN": {"vacuum_step_hafnia_less_silica_eV": -1.65, "slab_gap_eV": 1.233, "highest_filled_state_shares": {"O": 0.73, "Si": 0.02, "Hf": 0.0, "U": 0.25, "In": 0.0}, "lowest_empty_state_shares": {"O": 0.08, "Si": 0.0, "Hf": 0.0, "U": 0.91, "In": 0.0}, "threshold_shift_V": 0.028, "largest_force_left_eV_per_angstrom": 0.078, "dopants": {"In": {"effective_coordination_number": 4.6, "oxygen_bond_angstrom": 2.096, "share_of_its_oxygens_on_Si": 0.29, "share_of_its_oxygens_on_Hf": 0.53}, "U": {"effective_coordination_number": 4.79, "oxygen_bond_angstrom": 2.027, "share_of_its_oxygens_on_Si": 0.32, "share_of_its_oxygens_on_Hf": 0.42}}, "Si_O_Si_bridges": 42, "oxygens_on_one_Si": 12, "O_O_bonds": 0}, "structure_from_the_learned_potentials": {"cell_angstrom": [10.5, 10.5, 30.0], "elements": "O Si O Si O O O Si Si Si Si O O O O O O O Si O O O O O O O O Si Si O O O Si Si Si Si O O O O O Si O Si Si O O Si O O O Si Si Si O O Si O O O O O O O O O O Si Si O O Si O O O O Hf O Hf O Hf O O O O O O O Hf O O O O Hf O Hf Hf Hf Hf Hf O O O O O O O O Hf Hf O O O O O O O O Hf Hf O O Hf O Hf O O Hf O Hf O Hf O O Hf O Hf O Hf Hf O Hf O O O O O O O O O O U O O In In O O O In U O U O O O U In O", "tags": "11100011011101111000110011011101001011001111000111100000000100000100000112211211111112122112122122112222121111211122211212222222211211212212112211111111111111111111111111", "positions_angstrom": [[8.877, 3.527, 11.607], [2.08, 1.432, 15.317], [8.06, 0.834, 18.308], [8.991, 2.382, 6.529], [5.299, 9.043, 7.428], [9.316, 6.219, 5.443], [3.067, 1.535, 11.039], [8.858, 6.399, 14.068], [4.609, 7.704, 8.011], [2.182, 4.712, 11.518], [8.572, 0.019, 11.476], [2.244, 1.793, 13.737], [9.418, 9.768, 7.79], [9.928, 2.624, 16.964], [6.927, 5.621, 9.829], [2.737, 6.207, 11.625], [4.362, 5.12, 9.722], [3.86, 3.095, 8.316], [1.38, 1.75, 6.888], [6.755, 5.609, 5.435], [3.202, 3.734, 12.332], [4.919, 7.608, 9.594], [10.026, 8.776, 5.442], [5.055, 3.831, 6.176], [6.705, 3.24, 13.089], [8.735, 0.75, 10.018], [8.08, 2.36, 7.883], [5.451, 6.181, 10.274], [9.675, 4.925, 11.534], [1.452, 8.496, 12.306], [10.437, 7.407, 7.641], [7.625, 9.247, 11.459], [5.292, 5.45, 6.109], [2.692, 6.386, 6.46], [2.599, 0.792, 9.638], [8.342, 5.941, 9.069], [5.51, 6.462, 11.854], [9.572, 5.444, 9.989], [0.071, 2.704, 6.801], [8.96, 0.892, 5.824], [2.013, 4.199, 9.965], [3.29, 2.137, 12.546], [0.658, 4.601, 12.048], [0.677, 9.31, 11.178], [9.948, 10.167, 6.292], [8.339, 5.241, 7.628], [8.464, 3.611, 5.61], [7.574, 1.503, 9.174], [10.085, 10.253, 11.955], [1.663, 10.124, 10.189], [7.826, 1.182, 12.399], [4.161, 2.634, 6.794], [5.199, 0.071, 7.943], [8.218, 5.172, 6.009], [0.951, 0.298, 6.29], [2.693, 2.35, 6.122], [10.4, 7.28, 6.01], [2.547, 5.174, 7.553], [3.906, 0.121, 8.921], [10.312, 8.469, 10.073], [8.208, 7.57, 8.91], [5.4, 6.366, 7.476], [3.919, 6.022, 5.426], [6.625, 0.3, 8.651], [1.715, 1.569, 8.451], [6.862, 2.478, 10.308], [4.995, 1.237, 6.817], [9.597, 8.398, 8.64], [3.162, 4.442, 8.881], [3.12, 7.67, 7.354], [1.366, 6.71, 5.608], [7.524, 2.711, 11.798], [8.161, 1.41, 15.129], [1.736, 9.762, 24.57], [1.737, 6.265, 24.574], [10.446, 2.758, 20.986], [4.152, 4.628, 20.39], [1.734, 2.762, 24.57], [6.682, 9.747, 19.13], [0.069, 9.876, 20.916], [4.131, 0.934, 20.44], [2.945, 6.402, 20.195], [2.644, 4.025, 19.212], [5.382, 6.266, 20.878], [4.85, 2.781, 20.954], [4.141, 4.515, 22.561], [0.062, 4.265, 18.842], [9.39, 4.52, 22.56], [2.886, 8.013, 24.146], [5.548, 4.474, 18.907], [0.125, 1.086, 18.92], [9.394, 8.012, 22.561], [7.938, 2.729, 20.19], [2.883, 1.013, 24.143], [6.662, 1.015, 22.757], [3.731, 9.211, 16.559], [0.3, 9.763, 23.041], [5.551, 6.264, 23.045], [4.02, 8.073, 20.357], [9.305, 8.015, 20.429], [9.387, 1.019, 22.558], [1.416, 4.515, 22.756], [9.427, 9.767, 24.509], [9.425, 2.767, 24.51], [6.99, 6.748, 16.935], [9.429, 6.264, 24.516], [3.048, 8.79, 18.403], [0.43, 8.039, 19.268], [1.392, 9.868, 19.285], [9.23, 4.4, 20.395], [6.666, 4.516, 22.755], [0.032, 6.123, 20.922], [4.847, 7.868, 15.473], [8.002, 4.574, 18.355], [4.137, 1.014, 22.56], [6.988, 6.264, 24.574], [4.178, 9.765, 24.518], [5.394, 9.777, 20.833], [6.675, 2.79, 18.412], [8.132, 1.015, 24.142], [7.355, 7.17, 14.074], [4.178, 6.262, 24.514], [8.137, 8.014, 24.145], [1.421, 8.014, 22.754], [2.883, 4.512, 24.144], [6.984, 2.766, 24.572], [6.668, 8.013, 22.756], [5.547, 2.766, 23.044], [6.987, 9.763, 24.571], [9.216, 1.109, 20.425], [8.083, 9.901, 20.599], [5.549, 9.763, 23.045], [5.601, 1.133, 19.043], [6.24, 2.502, 16.44], [0.298, 2.765, 23.041], [0.501, 6.208, 17.155], [8.135, 4.515, 24.144], [1.412, 1.014, 22.754], [1.426, 2.705, 18.353], [0.3, 6.265, 23.045], [5.836, 9.683, 17.095], [6.763, 6.303, 19.023], [4.143, 8.02, 22.563], [4.174, 2.764, 24.513], [5.504, 7.963, 19.005], [2.326, 8.417, 15.383], [9.018, 6.038, 12.493], [2.121, 6.043, 14.197], [2.041, 2.598, 16.473], [8.1, 6.174, 20.499], [2.627, 1.221, 19.136], [8.002, 8.107, 18.862], [6.391, 1.617, 14.463], [8.841, 5.089, 15.0], [4.203, 8.712, 12.814], [0.45, 8.01, 16.17], [6.293, 8.227, 12.504], [0.566, 0.778, 15.301], [2.852, 9.716, 20.752], [4.708, 1.608, 13.274], [1.25, 6.054, 19.115], [2.965, 7.401, 13.395], [9.855, 7.548, 14.553], [6.819, 8.344, 15.816], [0.645, 9.748, 17.327], [6.484, 9.847, 14.403], [3.316, 0.478, 15.799], [9.576, 0.687, 16.72], [9.507, 4.76, 16.872], [8.732, 9.399, 16.308]]}, "structure_after_r2SCAN": {"cell_angstrom": [10.5, 10.5, 30.0], "elements": "O Si O Si O O O Si Si Si Si O O O O O O O Si O O O O O O O O Si Si O O O Si Si Si Si O O O O O Si O Si Si O O Si O O O Si Si Si O O Si O O O O O O O O O O Si Si O O Si O O O O Hf O Hf O Hf O O O O O O O Hf O O O O Hf O Hf Hf Hf Hf Hf O O O O O O O O Hf Hf O O O O O O O O Hf Hf O O Hf O Hf O O Hf O Hf O Hf O O Hf O Hf O Hf Hf O Hf O O O O O O O O O O U O O In In O O O In U O U O O O U In O", "tags": "11100011011101111000110011011101001011001111000111100000000100000100000112211211111112122112122122112222121111211122211212222222211211212212112211111111111111111111111111", "positions_angstrom": [[8.753, 3.664, 11.673], [1.808, 1.593, 15.033], [7.685, 1.166, 18.0], [8.991, 2.382, 6.529], [5.299, 9.043, 7.428], [9.316, 6.219, 5.443], [3.049, 1.695, 10.898], [8.479, 6.504, 13.835], [4.609, 7.704, 8.011], [2.088, 4.82, 11.43], [8.549, 0.105, 11.424], [2.012, 1.974, 13.47], [9.418, 9.768, 7.79], [9.725, 2.876, 16.599], [6.934, 5.637, 9.877], [2.57, 6.342, 11.413], [4.361, 5.11, 9.709], [3.86, 3.095, 8.316], [1.38, 1.75, 6.888], [6.755, 5.609, 5.435], [3.172, 3.899, 12.24], [4.949, 7.62, 9.59], [10.026, 8.776, 5.442], [5.055, 3.831, 6.176], [6.467, 3.256, 12.927], [8.766, 0.852, 9.988], [8.08, 2.36, 7.883], [5.433, 6.165, 10.255], [9.625, 5.005, 11.507], [1.317, 8.501, 12.352], [10.437, 7.407, 7.641], [7.613, 9.329, 11.297], [5.292, 5.45, 6.109], [2.692, 6.386, 6.46], [2.592, 0.8, 9.608], [8.342, 5.941, 9.069], [5.336, 6.509, 11.821], [9.591, 5.427, 9.94], [0.071, 2.704, 6.801], [8.96, 0.892, 5.824], [1.963, 4.22, 9.916], [3.15, 2.298, 12.384], [0.597, 4.657, 12.035], [0.633, 9.353, 11.19], [9.948, 10.167, 6.292], [8.339, 5.241, 7.628], [8.464, 3.611, 5.61], [7.559, 1.522, 9.146], [10.037, 10.304, 11.95], [1.696, 10.162, 10.287], [7.775, 1.264, 12.325], [4.161, 2.634, 6.794], [5.199, 0.071, 7.943], [8.218, 5.172, 6.009], [0.951, 0.298, 6.29], [2.693, 2.35, 6.122], [10.4, 7.28, 6.01], [2.547, 5.174, 7.553], [3.906, 0.121, 8.921], [10.319, 8.51, 10.061], [8.208, 7.57, 8.91], [5.4, 6.366, 7.476], [3.919, 6.022, 5.426], [6.625, 0.3, 8.651], [1.715, 1.569, 8.451], [6.822, 2.524, 10.232], [4.995, 1.237, 6.817], [9.597, 8.398, 8.64], [3.162, 4.442, 8.881], [3.12, 7.67, 7.354], [1.366, 6.71, 5.608], [7.44, 2.774, 11.724], [7.882, 1.733, 14.918], [1.308, 10.01, 24.141], [1.308, 6.512, 24.145], [10.046, 2.994, 20.54], [3.761, 4.89, 19.98], [1.306, 3.009, 24.142], [6.312, 10.0, 18.695], [-0.345, 10.11, 20.494], [3.739, 1.164, 20.036], [2.553, 6.655, 19.818], [2.251, 4.306, 18.822], [4.988, 6.541, 20.433], [4.51, 3.027, 20.485], [3.713, 4.762, 22.132], [-0.326, 4.529, 18.472], [8.962, 4.767, 22.13], [2.458, 8.26, 23.717], [5.144, 4.754, 18.489], [-0.257, 1.29, 18.526], [8.966, 8.259, 22.132], [7.498, 2.986, 19.886], [2.455, 1.26, 23.714], [6.233, 1.262, 22.328], [3.496, 9.354, 16.254], [-0.128, 10.01, 22.612], [5.123, 6.511, 22.616], [3.649, 8.316, 19.926], [8.898, 8.258, 20.003], [8.959, 1.266, 22.129], [0.988, 4.762, 22.327], [8.999, 10.014, 24.08], [8.997, 3.014, 24.081], [6.719, 6.903, 16.513], [9.0, 6.511, 24.087], [2.688, 9.008, 18.057], [0.014, 8.284, 18.819], [1.023, 10.097, 18.92], [8.821, 4.653, 20.0], [6.237, 4.763, 22.326], [-0.382, 6.385, 20.495], [4.638, 8.063, 15.111], [7.622, 4.769, 18.004], [3.709, 1.261, 22.131], [6.56, 6.511, 24.144], [3.75, 10.012, 24.089], [5.005, 9.999, 20.39], [6.259, 3.031, 18.177], [7.704, 1.262, 23.713], [6.975, 7.202, 13.719], [3.75, 6.509, 24.085], [7.709, 8.261, 23.716], [0.992, 8.261, 22.326], [2.455, 4.759, 23.716], [6.556, 3.013, 24.143], [6.24, 8.26, 22.327], [5.119, 3.013, 22.615], [6.558, 10.01, 24.142], [8.801, 1.345, 20.013], [7.68, 10.126, 20.184], [5.12, 10.01, 22.616], [5.171, 1.329, 18.603], [5.847, 2.705, 16.14], [-0.13, 3.012, 22.612], [0.221, 6.39, 16.738], [7.707, 4.762, 23.715], [0.984, 1.261, 22.325], [1.055, 2.959, 18.0], [-0.128, 6.512, 22.616], [5.609, 9.963, 16.61], [6.362, 6.549, 18.604], [3.714, 8.267, 22.134], [3.746, 3.011, 24.084], [5.101, 8.211, 18.486], [2.121, 8.504, 15.108], [9.007, 6.251, 12.333], [2.297, 6.072, 14.034], [1.805, 2.752, 16.182], [7.686, 6.429, 20.074], [2.209, 1.478, 18.804], [7.607, 8.348, 18.429], [6.098, 1.738, 14.346], [8.504, 5.136, 14.663], [4.058, 8.912, 12.464], [0.221, 8.224, 15.82], [6.079, 8.417, 12.115], [0.278, 0.997, 14.949], [2.464, 9.947, 20.372], [4.486, 1.658, 13.156], [0.875, 6.309, 18.726], [3.007, 7.472, 13.181], [9.15, 7.757, 14.618], [6.651, 8.506, 15.421], [0.412, 9.994, 16.923], [6.408, 9.94, 14.002], [3.023, 0.604, 15.5], [9.324, 0.939, 16.425], [9.157, 4.992, 16.548], [8.432, 9.742, 16.112]]}, "run_times": ["melt and quench of 2 cells with the learned potential PET-MAD, 64 runs (170 atoms): 2,720 to 5,560 s each on 4 vCPUs (AMD EPYC, Intel Xeon).", "r²SCAN relaxation, 128 runs (170 atoms): 458 to 3,159 s each on 16 vCPUs (AMD EPYC, Intel Xeon).", "HSE06 single point, 4 runs (170 atoms): 828 to 1,350 s each on 16 vCPUs (AMD EPYC, Intel Xeon)."]}